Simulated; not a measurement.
{"formula": "TiAu2Zn", "space_group": "P4/mmm", "property": "magnetic moments under pressure", "method": {"name": "r²SCAN, from cells of slightly less and more volume with the shape and atoms relaxed, at 0 K", "program": "dft", "known_error": "In our tests of r²SCAN on three strongly magnetic metals, the net moment's fall with pressure was within 12% of the measured one in two of them, but three times too small in YFe₂, and in 29 crystals whose d ln m/d ln V was 1 or more, another meta-GGA found no magnetic order in half, and typically differed by a factor of two in the rest."}, "notes": ["The values leave out spin–orbit coupling.", "The remaining notes are on the crystal's structure and ground state.", "r²SCAN can give a metal moments that are too large, or that the real one lacks, and can choose the wrong order."], "values": {"log_moment_slope_with_log_volume": 0.86, "hydrostatic_bulk_modulus_GPa": 141}, "structure": {"cell": {"a": 3.039, "c": 7.058}, "sites": [["Ti", "1a", 0, 0, 0], ["Au", "2h", 0.5, 0.5, 0.2606], ["Zn", "1b", 0, 0, 0.5]], "relaxed_in": "r²SCAN", "starting_structure": "a calculated one from the Open Quantum Materials Database"}, "ground_state": {"method": "r²SCAN", "program": "dft", "energy_above_hull_meV_per_atom": 16, "magnetic_order": "ferromagnetic"}, "notes_on_the_results": {"notes": ["With 2% less and more volume (steps of 0.02 in ln V), and the shape and atoms relaxed, in the same magnetic order, the pressure changes by +2.97 and −2.66 GPa, which is a bulk modulus of 141 GPa. Each 1% of volume changes a by 0.32% and c by 0.36%.", "The integral of the spin density's size, which is 0.29 μB per atom, changes by −1.71% when squeezed and by +1.72% when stretched, so d ln m/d ln V is 0.86. The net moment changes by −0.018 and +0.019 μB per formula unit."]}, "run_times": {"this_property": ["r²SCAN relaxation in a fixed cell, 5 runs (4 atoms, 3,240 k-points, spin-polarised): from 15 s (2 steps) to 25 s (3 steps) on 16 vCPUs (Intel Xeon), summing to 95 s."]}}